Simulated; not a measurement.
{"formula": "ZrTiAu6", "space_group": "C2/m", "property": "magnetic ground state among collinear orders", "method": {"name": "r²SCAN", "program": "dft", "known_error": "On metals with no moment on V to Ni or in an f shell in our tests, it told rightly whether a magnet has a net moment or is an antiferromagnet in 4 of 7, gave moments to 7 of 18 that have no magnetic order, and made weak magnets' moments several times too large. Its competing phases and elements may have used any of our builds. Put on one zero, their energies agreed within 0.13 meV per atom in nine of ten, but about one magnetic run in fifty ended in another state."}, "notes": ["The moments are spins alone, and a site's is that within a sphere whose radius is about 0.4 of its atom's shortest bond.", "The values with spin–orbit coupling rest on a further run, with no atom moved and the spins started along c. All the others leave it out.", "r²SCAN can give a metal moments that are too large, or that the real one lacks, and can choose the wrong order."], "caution": "Some of these results are doubtful; see the notes after them.", "structure": {"cell": {"a": 8.813, "b": 4.293, "c": 8.562, "beta": 119.06}, "sites": [["Zr", "2a", 0, 0, 0], ["Ti", "2c", 0, 0, 0.5], ["Au", "4i", 0.2478, 0, 0.8675], ["Au", "4i", 0.2517, 0, 0.381], ["Au", "4i", 0.4967, 0, 0.2503]], "relaxed_in": "r²SCAN", "starting_structure": "a calculated one from the Alexandria database"}, "values": {"magnetic_order": "antiferromagnetic", "kind_of_order_is_decided_in_this_method": true, "net_moment_μB_per_formula_unit": 0.0, "site_moments_μB": {"Ti": [0.74, -0.74]}, "with_spin_orbit": {"sizes_of_spin_moments_μB": {"Ti": 0.66}}, "without_it_on_the_same_k_points": {"sizes_of_spin_moments_μB": {"Ti": 0.73}}, "list_of_orders": [{"order": "the ground state's order (spins opposed in all of the Ti–Ti pairs at 4.29 Å, half at 4.90 Å and half at 7.79 Å)", "energy_meV_per_magnetic_atom": -9.1}, {"order": "spins opposed in none of the Ti–Ti pairs at 4.29 Å, none at 4.90 Å and all at 7.79 Å", "energy_meV_per_magnetic_atom": -8.3}, {"order": "spins opposed in none of the Ti–Ti pairs at 4.29 Å, all at 4.90 Å and none at 7.79 Å", "energy_meV_per_magnetic_atom": -7.3}, {"order": "spins opposed in none of the Ti–Ti pairs at 4.29 Å, all at 4.90 Å and all at 7.79 Å", "energy_meV_per_magnetic_atom": -6.0}, {"order": "parallel spins", "energy_meV_per_magnetic_atom": 0}]}, "ground_state": {"method": "r²SCAN", "program": "dft", "energy_above_hull_meV_per_atom": 79}, "notes_on_the_results": {"notes": ["By their coarse meshes of k-points, the list's energies can be several meV off.", "Spins are opposed in all of the Ti–Ti pairs at 4.29 Å and in half at 4.90 Å. The spins form alternating (1 1 −1) layers, 3.7 Å apart.", "This is the lowest state found from six collinear starts. The list's distances and energies, per Ti, are from rougher runs with fewer k-points, on the structure relaxed from parallel spins. With the full k-points, and relaxed only where that promised a gain, this state lies 6.1 meV per Ti below parallel spins. Relaxing this order promised next to no gain, so its structure is the one to which the parallel start relaxed. The list leaves out the state without moments, which lies at +24."]}}